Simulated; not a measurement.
{"formula": "Ag2CdSiSe2S2", "space_group": "Fmm2", "property": "orbital make-up of the electronic states", "method": {"name": "r²SCAN, with Löwdin's projections of the states", "program": "our DFT code", "known_error": "In our tests on 61 crystals, our DFT code and VASP agreed within 0.05 eV on a centre and 1 point on a share nine times in ten, but another choice of orbitals often changes a share by 10 to 60% of itself, and typically moves a centre by 0.1 eV, or by 0.3 for an early metal's d and 0.7 for a metal's p."}, "notes": ["Our DFT code projects the states on free atoms' orbitals, made orthogonal by Löwdin's method, and our own script averages over energy, so counts and shares are approximate.", "A shell's centre is the mean energy of the middle 80% of its filled states, over all its element's atoms, and its marks are the means around their 10% and 90% points. Its count includes its share of the bonds, so a formally empty shell has one too.", "In our tests against measurement (in arXiv:1505.05245 and arXiv:2007.11150), r²SCAN put the d states of Zn and Cd 1.6 to 3.2 eV too high.", "Energies are from the valence-band top, and states are counted down to −12 eV, or −17 for Cd 4d, Si 3p, Se 4p and S 3p. A shell may have gaps between its marks, so its centre is a mean and needn't be a level. Weight in a distant band can pull a mark far out, and the centre too.", "The shares of the highest filled and the lowest empty state are means over any states that are degenerate with them. Those within 0.3 eV can differ, since a flatter band nearby can outweigh that state.", "These states are calculated without spin–orbit coupling, which would split Se 4p.", "The remaining notes are on the crystal's structure and ground state.", "r²SCAN puts Cu's and Ag's filled d levels too high, so such a compound's gap is typically 0.6 to 1.1 eV too narrow, and can close."], "caution": "Some of these results are doubtful; see the notes after them.", "values": {"filled_shells": {"Ag 4d": {"electrons_per_atom": 9.9, "centre_eV": -3.32, "lower_mark_eV": -4.6, "upper_mark_eV": -1.5}, "Cd 4d": {"electrons_per_atom": 10.0, "centre_eV": -8.69, "lower_mark_eV": -8.9, "upper_mark_eV": -8.4}, "Si 3p": {"electrons_per_atom": 2.2, "centre_eV": null, "lower_mark_eV": null, "upper_mark_eV": -2.5}, "Se 4p": {"electrons_per_atom": 4.8, "centre_eV": -2.92, "lower_mark_eV": -5.7, "upper_mark_eV": -0.6}, "S 3p": {"electrons_per_atom": 4.9, "centre_eV": -3.48, "lower_mark_eV": -6.2, "upper_mark_eV": -0.9}}, "shares_within_0.3_eV_of_the_valence_band_top_percent": {"Se 4p": 65, "Ag 4d": 20, "S 3p": 11, "Si 3p": 1, "the rest": 3}, "shares_within_0.3_eV_of_the_conduction_band_bottom_percent": {"Se 4p": 8, "S 3p": 5, "Ag 4d": 2, "the rest": 86}, "shares_of_the_highest_filled_state_percent": {"Se 4p": 69, "Ag 4d": 19, "S 3p": 10, "the rest": 1}, "shares_of_the_lowest_empty_state_percent": {"Se 4p": 4, "S 3p": 1, "Ag 4d": 1, "the rest": 93}}, "structure": {"cell": {"a": 7.944, "b": 8.165, "c": 11.811}, "sites": [["Ag", "8b", 0.25, 0.25, 0], ["Cd", "4a", 0, 0, 0.2357], ["Si", "4a", 0, 0, 0.7329], ["Se", "8c", 0, 0.2212, 0.8516], ["S", "8d", 0.2168, 0, 0.6246]], "relaxed_in": "r²SCAN", "starting_structure": "a calculated one from the Open Quantum Materials Database"}, "ground_state": {"method": "r²SCAN", "program": "our DFT code", "energy_above_hull_meV_per_atom": 38, "magnetic_order": "none"}, "notes_on_the_results": {"notes": ["Part of Si 3p lies far down, among the s bands, which pull its lower mark down to −13.5 eV, and can pull its centre too, which comes out at −7.08 eV, so neither is given as a value.", "The rest of the states lies in shells that aren't named, such as most elements' outer s, or in no orbital, as between the atoms. At the conduction-band bottom it is so large that the named shells are a poor description. Most metals' empty p shells aren't projected on, so their neighbours' counts and shares take in part of that weight."]}, "run_times": {"this_property": ["Our DFT code, r²SCAN single point with density of states (8 atoms, 6×6×6 k-mesh, 11×11×11 k-mesh for the density of states): 17 s on 16 vCPUs (AMD EPYC)."]}}